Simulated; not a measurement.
{"formula": "Ba3Mn2TiO9", "space_group": "P6_3/mmc", "property": "altermagnetism and spin splitting", "method": {"name": "r²SCAN+U (U = 1.7 eV on Mn and 1.4 eV on Ti)", "program": "dft", "known_error": "Its classing of a given order agreed with a second analysis for all 137 antiferromagnets in our tests, so it is as sure as the calculated order and structure."}, "notes": ["These values belong to the calculated collinear order, which may well not be the real one, and another order would have others.", "The remaining notes are on the crystal's structure and ground state.", "In our tests on oxides, the gap in r²SCAN with a U missed measured ones by 0.5 eV on average, and was about as often too wide as too narrow.", "r²SCAN+U can choose the wrong magnetic order, or give one to a crystal that really has none."], "values": {"is_altermagnet": false, "largest_spin_moment_within_a_sphere_μB": 2.58, "best_other_order_less_best_altermagnet_meV_per_magnetic_atom": -11}, "structure": {"cell": {"a": 5.649, "c": 13.778}, "sites": [["Ba", "2b", 0, 0, 0.25], ["Ba", "4f", "1/3", "2/3", 0.0914], ["Mn", "4f", "1/3", "2/3", 0.657], ["Ti", "2a", 0, 0, 0], ["O", "6h", 0.5214, 0.0428, 0.25], ["O", "12k", 0.1676, 0.3352, 0.5815]], "relaxed_in": "r²SCAN+U (U = 1.7 eV on Mn and 1.4 eV on Ti)", "starting_structure": "a guess, made by putting other elements into another crystal's structure, and relaxing or resizing it with learned potentials"}, "ground_state": {"method": "r²SCAN+U", "program": "dft", "energy_above_hull_meV_per_atom": 4, "magnetic_order": "antiferromagnetic"}, "notes_on_the_results": {"notes": ["In the calculated order, spins are opposed in all of the Mn–Mn pairs at 2.56 Å. The real crystal's pattern can be another.", "It isn't an altermagnet, since an inversion takes one spin's atoms to the other's, which makes the two spins' bands the same at every k-point. Of the orders that were searched, the best altermagnet lies 11 meV per Mn higher. That compares the best order of each sort on the structure and k-points of the search's rougher runs, and so leaves out what each gains by relaxing."]}}